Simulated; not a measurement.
{"formula": "FeTiRuO6", "space_group": "P-31c", "property": "magnetic ground state among collinear orders", "method": {"name": "r²SCAN+U (U = 2.5 eV on Fe and 1.4 eV on Ti)", "program": "dft", "known_error": "On oxides and halides with a U in our tests, it told rightly whether a magnet has a net moment or is an antiferromagnet in 158 of 184, missed measured ordered moments by 0.3 μB on average, and gave an order to 10 of 11 that really have none. Its competing phases and elements may have used any of our builds. Put on one zero, their energies agreed within 0.13 meV per atom in nine of ten, but about one magnetic run in fifty ended in another state."}, "notes": ["The moments are spins alone, and a site's is that within a sphere whose radius is about 0.4 of its atom's shortest bond. That holds only a third to three quarters of a 4d or 5d ion's spin."], "caution": "Some of these results are doubtful; see the notes after them.", "structure": {"cell": {"a": 4.961, "c": 8.775}, "sites": [["Fe", "2b", 0, 0, 0], ["Ti", "2c", "1/3", "2/3", 0.25], ["Ru", "2d", "2/3", "1/3", 0.25], ["O", "12i", -0.0012, 0.3397, 0.1294]], "relaxed_in": "r²SCAN+U (U = 2.5 eV on Fe and 1.4 eV on Ti)", "starting_structure": "a calculated one from the Alexandria database"}, "values": {"magnetic_order": "ferrimagnetic", "kind_of_order_is_decided_in_this_method": true, "net_moment_μB_per_formula_unit": 2.0, "magnetisation_T": 0.25, "site_moments_μB": {"Fe": 3.98, "Ti": 0.04, "Ru": -1.43, "O": -0.06}, "list_of_orders": [{"order": "the ground state's order (spins opposed in all of the Fe–Ru pairs at 3.62 Å, none of the Fe–Fe pairs at 4.40 Å and none at 4.99 Å)", "energy_meV_per_magnetic_atom": -186}, {"order": "spins opposed in 2/3 of the Fe–Ru pairs at 3.62 Å, none of the Fe–Fe pairs at 4.40 Å and 2/3 at 4.99 Å", "energy_meV_per_magnetic_atom": -141}, {"order": "spins opposed in half of the Fe–Ru pairs at 3.62 Å, all of the Fe–Fe pairs at 4.40 Å and 2/3 at 4.99 Å", "energy_meV_per_magnetic_atom": -114}, {"order": "parallel spins", "energy_meV_per_magnetic_atom": 0}]}, "ground_state": {"method": "r²SCAN+U", "program": "dft", "energy_above_hull_meV_per_atom": 46}, "notes_on_the_results": {"notes": ["By their coarse meshes of k-points, the list's energies can be several meV off.", "Spins are opposed in all of the Fe–Ru pairs at 3.61 Å and in none of the Fe–Fe pairs at 4.39 Å.", "This is the lowest state found from nine collinear starts. The list's distances and energies, per Fe or Ru atom, are from rougher runs with fewer k-points, on the structure relaxed from parallel spins. With the two compared states relaxed and with the full k-points, this state lies 193 meV per Fe or Ru atom below parallel spins. The list leaves out further states, from −110 up.", "The crystal has moments on Ru, which has no U, and in our tests on such compounds the gap in r²SCAN+U was typically a third of HSE06's.", "The ground state leaves out spin–orbit coupling, which is strong on Ru, and can change or remove the moments, and with them the order and any gap."]}}